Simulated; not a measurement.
{"formula": "Ba2ZnSi2", "space_group": "C2/m", "property": "plasma frequency and Fermi velocity", "method": {"name": "r²SCAN", "program": "The DFT code and BoltzTraP2 26.3.1", "known_error": "In our tests on 28 metals, its plasma frequencies missed the measured ones by 13% in the median and were mostly too high, most of all in the magnets Fe and FeSn, at 1.7 and 2.6 times the measured."}, "notes": ["BoltzTraP2 interpolated the bands from 1543 irreducible k-points. The sums over the Fermi surface are at 300 K, without spin–orbit coupling. The plasma frequency is Drude's, unscreened. All electrons are taken to have one mean free path λ, which isn't calculated. Correlations that make electrons heavier are left out.", "These are the figures of the magnetic order that is given, and can change much with that order."], "caution": "The crystal's structure or ground state is in some doubt; see the notes after the results.", "values": {"plasma_frequency_eV": 1.69, "rms_fermi_velocity_1e5_m_per_s": 2.36, "resistivity_times_mean_free_path_1e-16_ohm_m2": 46.4, "lowest_plasma_frequency_eV": 1.21, "highest_plasma_frequency_eV": 2.08, "resistivity_times_mean_free_path_along_best_axis_1e-16_ohm_m2": 34.6, "resistivity_times_mean_free_path_along_worst_axis_1e-16_ohm_m2": 81.4, "spin_polarisation_of_current_percent": 5}, "structure": {"cell": {"a": 12.369, "b": 4.504, "c": 11.282, "beta": 115.1}, "sites": [["Ba", "4i", 0.12, 0, 0.4141], ["Ba", "4i", 0.2805, 0, 0.8473], ["Zn", "4i", 0.4551, 0, 0.1871], ["Si", "4i", 0.0307, 0, 0.9124], ["Si", "4i", 0.4155, 0, 0.3922]], "relaxed_in": "r²SCAN", "starting_structure": "a calculated one from the Alexandria database"}, "ground_state": {"method": "r²SCAN", "program": "dft", "energy_above_hull_meV_per_atom": 71, "magnetic_order": "ferromagnetic", "kind_of_order_is_decided_in_this_method": false}, "notes_on_the_results": {"notes": ["The plasma frequency is 2.08 eV along b, 1.67 at 4° from c and 1.21 at 4° from the normal to the bc plane, with a root mean square of 1.69.", "The resistivity times λ is 34.6 × 10⁻¹⁶ Ω m² along b, 42.6 along c and 81.4 normal to the bc plane, with a harmonic mean of 46.4.", "The mean plasma frequency is 1.23 eV for the majority spin and 1.17 eV for the minority spin, which add in squares. In these sums the two spins have 0.38 and 0.18 states per eV and atom, with root-mean-square velocities of 2.07 and 2.89 × 10⁵ m/s. With one relaxation time, the current's spin polarisation is 5%, in favour of the majority spin.", "The remaining notes are on the crystal's structure and ground state.", "DFT often gives a metal weak moments that the real one lacks, so this one's may not be real."]}, "run_times": {"this_property": ["r²SCAN single point with band energies, 8 runs (10 atoms, 384 k-points, spin-polarised): from 30 s (bands at 82 k-points) to 60 s (bands at 771 k-points) on 16 vCPUs (AMD EPYC), summing to 5.8 min.", "BoltzTraP2, band interpolation and Boltzmann transport, 4 runs (10 atoms): from 4 s (9 bands, 82 irreducible k-points) to 15 s (10 bands, 1,543 irreducible k-points) on 4 vCPUs (Intel Xeon), summing to 27 s.", "Together these used 95 vCPU-minutes."]}}